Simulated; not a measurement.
{"formula": "Ba5Sb2O10", "space_group": "Cmc2_1", "property": "large polarons", "method": {"name": "r²SCAN, by Fröhlich's model and Feynman's solution of it, from the band masses, the Born charges and the vibrations at Γ", "program": "dft", "known_error": "In our tests on six simple semiconductors and halides, the electrons' coupling lay within 20% of the value that follows from measurements in five (listed by Devreese, arXiv:cond-mat/0004497) and was half of it in CuCl (whose measured phonon we took from memory), and holes, edges of d or f bands and compounds of Pb, Bi or Po weren't tested."}, "notes": ["Spin–orbit coupling is left out. Where an edge is made of the levels of Sb, other than s levels, it can change that carrier's mass severalfold, and the other values change with the mass.", "Masses are in electron masses, at the polar phonons' energy from each band edge, and α is the Fröhlich coupling. The model leaves out short-range forces, which can trap a carrier whatever its α.", "Here k is in the reciprocal vectors of the cell that is given.", "The remaining notes are on the crystal's structure and ground state.", "The gap in r²SCAN is typically 20 to 30% too narrow, by our tests."], "caution": "Some of these results are doubtful; see the notes after them.", "values": {"electron_frohlich_coupling": null, "electron_polaron_binding_meV": null, "electron_polaron_mass_m_e": null, "hole_frohlich_coupling": null, "hole_polaron_binding_meV": null, "hole_polaron_mass_m_e": null, "mean_longitudinal_polar_phonon_meV": null}, "structure": {"cell": {"a": 6.085, "b": 10.578, "c": 18.121}, "sites": [["Ba", "4a", 0, 0.0019, 0], ["Ba", "4a", 0, 0.0066, 0.2619], ["Ba", "4a", 0, 0.3175, 0.1107], ["Ba", "4a", 0, 0.3294, 0.8813], ["Ba", "4a", 0, 0.3406, 0.6514], ["Sb", "4a", 0, 0.3304, 0.4596], ["Sb", "4a", 0, 0.3422, 0.3015], ["O", "4a", 0, 0.0682, 0.1305], ["O", "4a", 0, 0.1937, 0.3743], ["O", "4a", 0, 0.4806, 0.5205], ["O", "4a", 0, 0.4933, 0.7548], ["O", "8b", 0.2154, 0.4075, 0.3836], ["O", "8b", 0.2323, 0.2403, 0.5099], ["O", "8b", 0.2423, 0.2755, 0.2444]], "relaxed_in": "r²SCAN", "starting_structure": "a guess, made by putting other elements into another crystal's structure, and relaxing or resizing it with learned potentials"}, "ground_state": {"method": "r²SCAN", "program": "dft", "energy_above_hull_meV_per_atom": 0, "magnetic_order": "none"}, "notes_on_the_results": {"notes": ["A vibration at Γ is imaginary, at 64i cm⁻¹, so the crystal would distort. That vibration's kinetic energy is 59% O and 39% Ba.", "ε∞ is 3.76. What follows is for the undistorted crystal, and leaves out any vibration that stays imaginary with the long wave's own field. By the others, 1/ε∞ − 1/ε₀, as a mean over directions, is 0.226. The longitudinal polar modes that screen most lie between 18 and 85 meV. One mean stands for them only roughly. Of all this, only ε∞ counts as a value.", "Electrons, at Γ: the conductivity mass is 0.45, and α uses ⟨√m⟩² = 0.45. Summed over the polar modes, α is 2.96, and with a mean phonon of 40 meV the length √(ħ/2mω) is 14.5 Å. The polaron is bound by 124 meV, and its mass is 0.83. None of these numbers for the electrons counts as a value, since the crystal would distort.", "Holes, at a point near k = (0.61, 0, 0): the conductivity mass is 13, and α uses ⟨√m⟩² = 25, over 2 bands. Summed over the polar modes, α is 21.63, and with a mean phonon of 41 meV the length √(ħ/2mω) is 2.0 Å. The polaron is bound by 2130 meV, and its mass is 27000. With the band's anisotropy, the coupling is taken to add to the polaron's mass as α = 18.67 would in a round band. The bands' mixing, which is left out, would make the polaron heavier. By direction and band, the masses run from about 7.6 to 580 or more, so one mass stands for them only roughly. The polaron's binding and mass are unsure, since so strongly coupled a carrier may well trap itself and hop, which a large polaron's model doesn't describe. None of these numbers for the holes counts as a value, since the crystal would distort, and since in some directions their band turns back short of the energy at which its mass is fitted, which can make the conductivity mass several times too light."]}, "run_times": {"this_property": ["r²SCAN DFPT Γ-point phonons, permittivity and Born charges with their ground state (34 atoms, 24 k-points, further k-points of its own for the field's response): 3.9 min on 16 vCPUs (Intel Xeon).", "r²SCAN single point with band energies, 2 runs (34 atoms, 24 k-points): 68 s (bands at 56 k-points) and 3.0 min (bands at 99 k-points) on 16 vCPUs (Intel Xeon).", "r²SCAN single point with band energies (34 atoms, 24 k-points, bands at 1 k-point): 53 s on 4 vCPUs (Intel Xeon).", "Together these used 2.2 vCPU-hours."]}}